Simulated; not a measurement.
{"material": "ScB₁₂ on InAlAs₂(110)", "family": "metallic compounds on III–V and II–VI semiconductors", "design": {"semiconductor": "InAlAs2", "face": "(110)", "contact": "ScB12"}, "name": "ScB₁₂ on InAlAs₂(110)", "semiconductor": "InAlAs2", "semiconductor_face": "(110)", "contact": "ScB12", "contact_structure": "relaxed from COD 1511397", "contact_space_group": "Fm-3m", "spin": "none, so any magnetic order is left out", "terminating_element": null, "segregated_element": null, "method": "Periodic cells of alternating semiconductor and contact, each with two interfaces and its own orientation of the contact, which takes the strain. The learned potential PET-MAD chose each cell's endings and arrangement. Our DFT code then relaxed all but the semiconductor's middle in r²SCAN (PAW, 480 eV). A barrier joins r²SCAN's Fermi level to the bulk's HSE06 band edges through the electrostatic potential in that middle, with spin–orbit coupling in the valence edge. It and the interface energy are means of the cell's two interfaces. The interface energy is against the bulk semiconductor and the strained contact, whose strain energy is the learned potential's, at the chemical potentials given, which are in the middle of any range that is left free, and against the pure element for any added atoms. That with no reservoir has each cell at the potentials that favour it least, of those that the two crystals allow with the difference between the two mixed elements held as given. A relaxation has settled once its forces are under 0.12 eV/Å and the next step promises under 0.03 eV, or once they are under 0.35 eV/Å and two steps have gained under 0.03 eV.", "check_against_measurements": {"summary": "This method failed its comparison with measurements on such contacts. Against 47 published barriers of cleanly laid contacts on III–V crystals, nearly all pure metals and two on an antimony-covered face, it was 0.30 eV off (root mean square), and 0.19 eV too low on average. The difference between two contacts on one crystal was 0.22 eV off, which is worse than the 0.17 eV of predicting none, though the difference between two semiconductors under one metal did beat that. These compounds, the ordered alloys and interface energies are unchecked. So these values are this method's, and aren't known to be a real contact's.", "properties": {}}, "notes": ["with one cell, the barrier is that of the arrangement found, and another search could give a different one", "arsenic's chemical potential is against its layers as r²SCAN relaxed them, which lie much further apart than in grey arsenic", "every interface is clean and at 0 K; the search lets the outer 3 to 4 Å of each crystal mix, which for a reactive metal can take up most or all of the contact, as that may be only 11 Å thick", "the search is short and can miss the lowest arrangement, and the barriers have no image lowering or band bending", "the k-mesh is shifted to leave out the zone's centre, so states at a band's very edge aren't sampled; a negative barrier means that the Fermi level lies in the band, and its size is rough", "VASP supplied the band edges' small steps from the k-mesh to the true extrema, and the spin–orbit shift", "the two mixed elements' chemical potentials differ as the energies of formation of InAs and AlAs do, or as nearly as the contact allows", "InAlAs₂ is an ordered crystal, which stands for the alloy with equal parts"], "caution": "Some of these results are doubtful; see the notes after them.", "electron_barrier_eV": 0.16, "hole_barrier_eV": 1.2, "hse06_band_gap_eV": 1.36, "interface_energy_J_per_m2": 1.84, "interface_energy_with_no_reservoir_J_per_m2": 2.43, "values_are": "means over the cells", "cells_without_a_result": 0, "barrier_standard_error_eV": 0.29, "barrier_standard_error_is": "from the difference between a cell's two interfaces", "chemical_potentials_against_the_elements_eV": {"In": -0.37, "Al": -0.85, "As": -0.37, "Sc": -1.49, "B": -0.12}, "cells": [{"contact_face": "(110)", "contact_strains_percent": [-2.3, -2.7], "area_angstrom2": 73.6, "formula": "Al18As36B104In17Sc12", "electron_barrier_eV": 0.16, "hole_barrier_eV": 1.2, "interface_energy_J_per_m2": 1.84, "rough_electron_barriers_at_the_semiconductors_upper_and_lower_faces_from_the_field_in_its_middle_eV": [-0.13, 0.45], "k_mesh": [4, 4, 1], "largest_force_eV_per_angstrom": 0.052, "relaxation_settled": true, "thickest_mixed_layer_angstrom": 0.3, "contact_atoms": 116, "contact_atoms_over_3.6_angstrom_from_the_semiconductors": 67, "structure_from_the_learned_potential": {"lattice_angstrom": [[4.156, 5.901, 0.0], [-8.311, 5.901, 0.0], [4.726, -0.642, 36.683]], "species": ["B", "B", "B", "B", "B", "B", "B", "B", "B", "B", "B", "B", "B", "B", "B", "B", "B", "B", "B", "B", "Sc", "Sc", "B", "B", "B", "B", "B", "B", "Sc", "B", "B", "Al", "As", "As", "Al", "As", "Al", "As", "In", "As", "As", "In", "In", "Al", "Al", "Al", "As", "As", "As", "As", "As", "As", "In", "In", "In", "Al", "As", "Al", "As", "Al", "As", "As", "As", "As", "In", "In", "In", "Al", "As", "Al", "As", "Al", "As", "As", "As", "As", "In", "In", "In", "Al", "As", "Al", "As", "Al", "As", "As", "As", "As", "In", "In", "In", "Al", "Al", "Al", "As", "As", "As", "Sc", "As", "As", "In", "As", "In", "B", "B", "Sc", "Sc", "B", "B", "B", "B", "B", "B", "B", "B", "B", "B", "B", "B", "B", "B", "B", "B", "B", "B", "B", "B", "B", "B", "Sc", "B", "B", "B", "Sc", "B", "B", "B", "B", "B", "B", "B", "B", "B", "B", "B", "B", "B", "B", "B", "B", "B", "B", "B", "B", "B", "Sc", "Sc", "B", "B", "B", "B", "B", "B", "B", "B", "B", "B", "B", "B", "B", "B", "B", "B", "B", "B", "B", "B", "B", "B", "B", "B", "Sc", "Sc", "B", "B", "B", "B"], "cartesian_positions_angstrom": [[-4.596, 3.659, -15.522], [-0.227, 0.559, -15.179], [-4.686, 6.478, -15.39], [-3.083, 8.698, -15.339], [-0.397, 3.557, -15.045], [-1.777, 4.597, -15.198], [-5.938, 7.647, -15.194], [-0.375, 6.609, -15.151], [1.064, 5.637, -14.983], [-4.604, 9.525, -15.094], [-4.662, 5.043, -14.518], [-3.233, 4.158, -14.51], [-4.304, 7.854, -14.521], [-1.715, 9.172, -14.46], [-0.385, 8.136, -14.445], [-0.558, 2.015, -14.266], [2.476, 6.25, -14.23], [-0.399, 5.097, -14.166], [-7.228, 7.098, -14.214], [-4.55, 10.973, -14.078], [-2.478, 6.47, -13.802], [1.69, 3.581, -13.678], [-3.296, 2.87, -13.347], [-5.739, 4.595, -13.242], [-7.178, 5.605, -13.128], [-1.894, 1.904, -13.057], [-3.972, 4.526, -12.961], [-0.894, 8.831, -12.882], [-3.524, 9.176, -12.751], [-0.28, 2.409, -12.497], [-7.236, 7.256, -12.445], [-0.278, 4.851, -11.941], [1.696, 6.564, -11.483], [-5.566, 7.864, -11.492], [3.961, 5.884, -11.399], [-1.64, 7.453, -11.421], [-3.963, 5.973, -11.359], [-0.197, 4.398, -9.435], [-2.19, 2.618, -9.524], [-4.077, 10.554, -9.29], [-3.998, 4.614, -9.305], [-1.99, 8.991, -9.292], [-6.246, 9.003, -9.249], [-0.048, 5.817, -7.339], [-4.109, 5.932, -7.237], [-4.13, 11.867, -7.216], [-2.044, 7.283, -7.298], [2.028, 7.175, -7.266], [-6.193, 7.277, -7.273], [-4.156, 4.554, -5.194], [-4.156, 10.455, -5.194], [0.0, 4.554, -5.194], [-2.078, 8.852, -5.194], [2.078, 2.951, -5.194], [-2.078, 2.951, -5.194], [-4.156, 5.901, -3.117], [-2.078, 7.249, -3.117], [4.156, 5.901, -3.117], [-6.233, 7.249, -3.117], [0.0, 5.901, -3.117], [2.078, 7.249, -3.117], [-4.156, 4.554, -1.039], [-4.156, 10.455, -1.039], [0.0, 4.554, -1.039], [-2.078, 8.852, -1.039], [2.078, 2.951, -1.039], [-2.078, 2.951, -1.039], [-4.156, 5.901, 1.039], [-2.078, 7.249, 1.039], [4.156, 5.901, 1.039], [-6.233, 7.249, 1.039], [0.0, 5.901, 1.039], [2.078, 7.249, 1.039], [-4.156, 4.554, 3.117], [-4.156, 10.455, 3.117], [0.0, 4.554, 3.117], [-2.078, 8.852, 3.117], [-6.233, 8.852, 3.117], [-2.078, 2.951, 3.117], [-4.156, 5.901, 5.194], [-2.078, 7.249, 5.194], [4.156, 5.901, 5.194], [-6.233, 7.249, 5.194], [0.0, 5.901, 5.194], [2.078, 7.249, 5.194], [-4.115, 10.318, 7.196], [-0.031, 4.588, 7.273], [-4.169, 4.536, 7.301], [-2.081, 2.98, 7.233], [-6.296, 8.877, 7.232], [-2.018, 8.7, 7.412], [-4.128, 11.592, 9.219], [-4.085, 5.972, 9.299], [-0.163, 5.958, 9.307], [-6.253, 7.22, 9.282], [2.101, 7.222, 9.334], [-2.1, 7.422, 9.742], [0.022, 1.917, 11.198], [0.44, 4.493, 11.202], [-3.826, 10.57, 11.498], [-5.164, 8.375, 11.453], [-4.347, 4.736, 11.53], [0.864, 8.202, 11.525], [-1.177, 3.933, 12.451], [-2.507, 4.959, 12.529], [-1.986, 8.809, 12.871], [2.375, 5.799, 13.006], [-6.72, 7.803, 13.13], [-5.359, 6.831, 13.229], [-1.2, 2.347, 13.323], [-5.313, 5.19, 13.423], [-3.944, 10.404, 13.61], [-3.847, 7.486, 13.568], [0.351, 4.524, 13.396], [-2.642, 6.242, 13.644], [0.098, 1.323, 13.485], [-0.018, 7.594, 13.607], [1.722, 3.514, 13.586], [-3.717, 4.638, 13.818], [-2.5, 10.753, 14.431], [0.351, 2.827, 14.342], [-3.869, 8.9, 14.489], [-4.239, 6.105, 14.517], [0.341, 6.008, 14.258], [1.598, 7.755, 14.266], [-1.23, 6.749, 14.48], [-5.31, 9.895, 14.522], [0.402, 8.988, 14.552], [-3.922, 11.842, 14.548], [-1.626, 4.326, 14.876], [-1.138, 8.367, 15.282], [1.587, 6.45, 15.468], [2.946, 5.483, 15.425], [-5.994, 7.589, 15.406], [-2.471, 9.326, 15.371], [0.365, 2.881, 16.124], [-4.208, 6.098, 16.309], [-5.306, 9.939, 16.351], [-1.272, 6.87, 16.211], [-6.655, 4.9, 16.3], [-2.529, 2.237, 15.971], [-8.136, 5.923, 16.347], [-3.942, 3.094, 16.245], [-3.852, 8.888, 16.335], [0.028, 5.835, 15.977], [-3.866, 10.34, 17.271], [0.321, 7.337, 16.936], [-1.184, 2.826, 16.86], [-5.347, 5.268, 17.328], [1.555, 3.678, 17.147], [-2.607, 6.257, 17.047], [-0.089, 4.365, 16.862], [-3.799, 7.484, 17.299], [-0.006, 1.501, 17.158], [-3.8, 4.562, 17.067], [-1.78, 8.822, 17.789], [2.41, 5.855, 18.055], [-1.208, 3.995, 18.251], [-5.371, 6.939, 17.735], [-6.746, 7.925, 17.715], [-2.608, 4.994, 18.319], [0.239, 7.398, 18.618], [-3.811, 10.286, 18.974], [-1.203, 2.299, 18.564], [-5.346, 5.768, 19.061], [1.58, 3.351, 18.857], [-2.62, 6.685, 18.744], [0.384, 4.556, 18.571], [-4.25, 7.317, 19.047], [0.327, 1.576, 18.86], [-4.206, 4.442, 18.753], [-0.044, 3.162, 19.515], [-3.738, 5.795, 19.744], [-1.18, 7.092, 19.589], [-5.416, 9.894, 19.707], [1.603, 7.833, 19.552], [-2.54, 11.081, 19.951], [0.063, 8.846, 19.584], [-3.988, 11.929, 19.731], [0.295, 5.967, 19.53], [-4.139, 8.798, 19.906], [-6.101, 7.447, 20.893], [-1.948, 4.467, 20.79], [-1.268, 8.487, 20.621], [2.915, 5.494, 20.59], [1.542, 6.459, 20.677], [-2.624, 9.429, 20.581]]}, "structure_relaxed_in_r2scan": {"lattice_angstrom": [[4.156, 5.901, 0.0], [-8.311, 5.901, 0.0], [4.731, -0.713, 36.653]], "species": ["B", "B", "B", "B", "B", "B", "B", "B", "B", "B", "B", "B", "B", "B", "B", "B", "B", "B", "B", "B", "Sc", "Sc", "B", "B", "B", "B", "B", "B", "Sc", "B", "B", "Al", "As", "As", "Al", "As", "Al", "As", "In", "As", "As", "In", "In", "Al", "Al", "Al", "As", "As", "As", "As", "As", "As", "In", "In", "In", "Al", "As", "Al", "As", "Al", "As", "As", "As", "As", "In", "In", "In", "Al", "As", "Al", "As", "Al", "As", "As", "As", "As", "In", "In", "In", "Al", "As", "Al", "As", "Al", "As", "As", "As", "As", "In", "In", "In", "Al", "Al", "Al", "As", "As", "As", "Sc", "As", "As", "In", "As", "In", "B", "B", "Sc", "Sc", "B", "B", "B", "B", "B", "B", "B", "B", "B", "B", "B", "B", "B", "B", "B", "B", "B", "B", "B", "B", "B", "B", "Sc", "B", "B", "B", "Sc", "B", "B", "B", "B", "B", "B", "B", "B", "B", "B", "B", "B", "B", "B", "B", "B", "B", "B", "B", "B", "B", "Sc", "Sc", "B", "B", "B", "B", "B", "B", "B", "B", "B", "B", "B", "B", "B", "B", "B", "B", "B", "B", "B", "B", "B", "B", "B", "B", "Sc", "Sc", "B", "B", "B", "B"], "cartesian_positions_angstrom": [[-4.616, 3.733, -15.512], [-0.193, 0.6, -15.191], [-4.653, 6.541, -15.427], [-3.078, 8.713, -15.4], [-0.389, 3.583, -15.028], [-1.75, 4.644, -15.185], [-5.924, 7.675, -15.24], [-0.301, 6.652, -15.207], [1.104, 5.672, -14.943], [-4.556, 9.559, -15.103], [-4.585, 5.141, -14.519], [-3.217, 4.224, -14.5], [-4.313, 7.918, -14.513], [-1.726, 9.089, -14.474], [-0.353, 8.168, -14.465], [-0.545, 2.037, -14.298], [2.51, 6.303, -14.227], [-0.368, 5.135, -14.174], [-7.201, 7.151, -14.252], [-4.516, 10.99, -14.121], [-2.469, 6.532, -13.834], [1.727, 3.599, -13.689], [-3.279, 2.935, -13.329], [-5.724, 4.608, -13.305], [-7.137, 5.622, -13.188], [-1.856, 1.98, -13.037], [-3.969, 4.559, -12.95], [-0.876, 8.849, -12.901], [-3.497, 9.226, -12.74], [-0.24, 2.443, -12.509], [-7.184, 7.275, -12.496], [-0.255, 4.905, -11.955], [1.703, 6.617, -11.457], [-5.537, 7.878, -11.487], [3.978, 5.98, -11.451], [-1.627, 7.5, -11.42], [-3.946, 5.989, -11.34], [-0.224, 4.376, -9.446], [-2.227, 2.605, -9.484], [-4.088, 10.573, -9.338], [-4.003, 4.617, -9.285], [-1.995, 9.016, -9.29], [-6.26, 8.998, -9.288], [-0.08, 5.805, -7.346], [-4.122, 5.946, -7.237], [-4.127, 11.86, -7.244], [-2.056, 7.296, -7.293], [2.013, 7.154, -7.242], [-6.204, 7.296, -7.274], [-4.156, 4.554, -5.194], [-4.156, 10.455, -5.194], [0.0, 4.554, -5.194], [-2.078, 8.852, -5.194], [2.078, 2.951, -5.194], [-2.078, 2.951, -5.194], [-4.156, 5.901, -3.117], [-2.078, 7.249, -3.117], [4.156, 5.901, -3.117], [-6.233, 7.249, -3.117], [0.0, 5.901, -3.117], [2.078, 7.249, -3.117], [-4.156, 4.554, -1.039], [-4.156, 10.455, -1.039], [0.0, 4.554, -1.039], [-2.078, 8.852, -1.039], [2.078, 2.951, -1.039], [-2.078, 2.951, -1.039], [-4.156, 5.901, 1.039], [-2.078, 7.249, 1.039], [4.156, 5.901, 1.039], [-6.233, 7.249, 1.039], [0.0, 5.901, 1.039], [2.078, 7.249, 1.039], [-4.156, 4.554, 3.117], [-4.156, 10.455, 3.117], [0.0, 4.554, 3.117], [-2.078, 8.852, 3.117], [-6.233, 8.852, 3.117], [-2.078, 2.951, 3.117], [-4.156, 5.901, 5.194], [-2.078, 7.249, 5.194], [4.156, 5.901, 5.194], [-6.233, 7.249, 5.194], [0.0, 5.901, 5.194], [2.078, 7.249, 5.194], [-4.113, 10.349, 7.2], [-0.032, 4.574, 7.24], [-4.191, 4.543, 7.3], [-2.097, 2.986, 7.242], [-6.276, 8.881, 7.244], [-2.038, 8.7, 7.424], [-4.157, 11.626, 9.231], [-4.112, 5.979, 9.321], [-0.186, 5.935, 9.28], [-6.264, 7.232, 9.282], [2.075, 7.208, 9.298], [-2.11, 7.392, 9.71], [0.012, 1.968, 11.192], [0.482, 4.531, 11.175], [-3.791, 10.51, 11.425], [-5.198, 8.37, 11.469], [-4.292, 4.67, 11.516], [0.758, 8.061, 11.448], [-1.129, 3.915, 12.448], [-2.457, 4.941, 12.486], [-2.012, 8.79, 12.828], [2.374, 5.783, 13.004], [-6.719, 7.758, 13.147], [-5.354, 6.789, 13.238], [-1.202, 2.316, 13.259], [-5.297, 5.144, 13.412], [-3.909, 10.371, 13.532], [-3.831, 7.474, 13.542], [0.356, 4.495, 13.373], [-2.629, 6.246, 13.572], [0.095, 1.27, 13.464], [0.005, 7.56, 13.551], [1.763, 3.494, 13.568], [-3.678, 4.602, 13.733], [-2.491, 10.668, 14.396], [0.392, 2.765, 14.265], [-3.822, 8.903, 14.441], [-4.23, 6.079, 14.464], [0.348, 5.967, 14.199], [1.629, 7.744, 14.202], [-1.215, 6.723, 14.431], [-5.274, 9.9, 14.498], [0.456, 8.96, 14.506], [-3.93, 11.781, 14.516], [-1.657, 4.355, 14.876], [-1.085, 8.323, 15.295], [1.59, 6.438, 15.4], [2.94, 5.462, 15.414], [-5.934, 7.613, 15.379], [-2.421, 9.268, 15.362], [0.38, 2.839, 16.074], [-4.225, 6.082, 16.279], [-5.287, 9.924, 16.344], [-1.292, 6.772, 16.133], [-6.665, 4.84, 16.298], [-2.507, 2.225, 15.908], [-8.12, 5.896, 16.309], [-3.877, 3.121, 16.177], [-3.824, 8.896, 16.333], [0.049, 5.8, 15.923], [-3.878, 10.334, 17.284], [0.28, 7.342, 16.818], [-1.166, 2.801, 16.807], [-5.333, 5.223, 17.32], [1.561, 3.642, 17.11], [-2.621, 6.179, 16.99], [-0.06, 4.332, 16.814], [-3.785, 7.457, 17.269], [0.001, 1.481, 17.118], [-3.743, 4.579, 17.009], [-1.784, 8.799, 17.7], [2.46, 5.808, 18.017], [-1.196, 3.975, 18.212], [-5.356, 6.902, 17.702], [-6.735, 7.889, 17.673], [-2.596, 4.971, 18.315], [0.224, 7.389, 18.488], [-3.806, 10.28, 18.986], [-1.192, 2.258, 18.5], [-5.327, 5.754, 19.046], [1.57, 3.278, 18.834], [-2.606, 6.682, 18.687], [0.415, 4.533, 18.519], [-4.23, 7.282, 19.014], [0.363, 1.582, 18.826], [-4.231, 4.411, 18.689], [-0.066, 3.157, 19.476], [-3.693, 5.746, 19.697], [-1.151, 7.168, 19.496], [-5.418, 9.801, 19.704], [1.586, 7.747, 19.456], [-2.522, 11.089, 19.97], [-0.018, 8.772, 19.473], [-3.943, 11.943, 19.701], [0.36, 5.988, 19.446], [-4.106, 8.757, 19.874], [-6.08, 7.447, 20.883], [-1.904, 4.394, 20.902], [-1.249, 8.475, 20.624], [2.957, 5.441, 20.5], [1.591, 6.41, 20.601], [-2.615, 9.41, 20.575]]}}], "notes_on_the_results": {"notes": ["at electron barriers under 0.08 eV the Fermi level is inside r²SCAN's own conduction band, whose electrons may hold the barrier up", "the search could add or remove atoms at the chemical potentials given, as if from a reservoir, and the interface energy includes what that gained; had the two crystals been their only source, with pure elements left over or the alloy's proportions shifted, the same cells would give 2.43 J/m², or less if those elements reacted in turn"]}, "run_times": ["structure search with the learned potential PET-MAD (187 atoms): 727 s on 16 vCPUs (Intel Xeon).", "r²SCAN relaxation in our DFT code (187 atoms): 274 s on 16 vCPUs (AMD EPYC).", "r²SCAN single point in our DFT code (187 atoms): 874 s on 16 vCPUs (AMD EPYC)."]}